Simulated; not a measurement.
{"material": "amorphous Ga₁₇In₁₃Te₇₀", "family": "selector and phase-change alloys", "design": {"base": "Te", "second": "In", "second_percent": 13, "third": "Ga", "third_percent": 17, "fourth": null, "fourth_percent": 0}, "nominal_atomic_percent": {"Ga": 17.0, "In": 13.0, "Te": 70.0}, "method": "One cell of this glass, which learned potentials quenched from the melt and DFT then relaxed. One cell's values scatter about the glass's. The melts were cooled under a load, which was chosen to bring six trial glasses near their measured densities. So fast a quench leaves more disorder than a real glass has, and the composition may really crystallise or unmix. VASP then calculated the cells in r²SCAN+rVV10 at one k-point, without spin. A cell counts as relaxed if no force is over 0.15 eV/Å. A learned potential proposes how the ions follow a strain or a field, and directions in which it slides are pinned. That can leave one cell's modulus a fifth too high. The moduli are Voigt's averages, an upper bound. Neighbours are counted within 0.4 Å of the sum of their covalent radii but not across four-membered rings, and their means are over the atoms. The mean bond length averages each kind of bond's median. The formation energy is from the elements' crystals and molecules, whose runs had their own cutoff and k-meshes, with no correction. The electrons' responses are plain r²SCAN's. The spectrum is of independent electrons on a finer mesh, with the empty bands raised by HSE06's shift. Tauc's line is fitted where α is 100,000 to 400,000 per cm. The index is at 1550 nm, from that spectrum alone. The index leaves out the defects' absorption, below the Tauc gap or under 0.25 eV in r²SCAN. A nearly gapless cell's index can be a fifth from the others'.", "check_against_measurements": {"summary": "Against measurements on chalcogenide films and glasses, this method's mean error, and its root-mean-square error in a change, were: density 3% low and 4% (32 cases, and 1 with no value); Young's modulus 14% low and 20% (32 cases); index 7% high and 11% (18 cases); dielectric constant κ 4% high and 24% (8 cases, and 2 with no value); Tauc gap 22% low and 29% (27 cases). Over amorphous materials of all sorts, they were 1% high and 2% for 50 bond lengths, and 1% high and 13% for 53 coordination numbers. Between like materials the Tauc gap did no better than predicting no change. There were too few cases to judge dielectric constant κ. No formation energy or thermal conductivity was compared.", "properties": {"density": {"bar": "met", "least_change_taken_as_resolved": "10%"}, "Young's modulus": {"bar": "missed, with an error in a change of 20%, against a bar of 13% and 44% for predicting no change", "least_change_taken_as_resolved": "22%"}, "refractive index": {"bar": "missed, with an error in a change of 11%, against a bar of 3.5% and 22% for predicting no change", "least_change_taken_as_resolved": "13%"}, "mean bond length": {"bar": "missed, with an error in a change of 2.7% among films, against a bar of 2% and 22% for predicting no change", "least_change_taken_as_resolved": "4%"}, "mean coordination number": {"bar": "missed, with an error in a change of 13% (15% among films), against a bar of 10% and 69% for predicting no change", "least_change_taken_as_resolved": "17%"}}, "failed": {"Tauc gap, between like materials": "an error in a change of 29%, against a bar of 9% and 24% for predicting no change"}}, "atoms_in_the_cell": {"Ga": 17, "In": 13, "Te": 70}, "density_g_per_cm3": 5.607, "youngs_modulus_gpa": 25.19, "mean_coordination": 3.1, "mean_bond_length_angstrom": 2.791, "formation_energy_ev_per_atom": -0.21, "static_dielectric_constant": 22.478, "refractive_index": 3.762, "tauc_gap_ev": 0.934, "bulk_modulus_gpa": 18.732, "shear_modulus_gpa": 9.871, "electronic_dielectric_constant": 12.51, "hse06_gap_between_levels_at_gamma_ev": 0.992, "failures": [], "structure_from_the_learned_potential": {"cubic_cell_side_angstrom": 15.033, "positions_angstrom": {"Ga": [[2.327, 14.068, 11.934], [2.621, 3.109, 10.602], [9.176, 2.793, 3.605], [2.94, 5.836, 12.676], [8.713, 2.539, 10.107], [10.805, 5.449, 8.564], [10.915, 12.187, 0.385], [13.945, 0.238, 13.372], [7.747, 3.542, 7.157], [13.055, 4.556, 2.935], [13.125, 11.985, 7.898], [14.794, 13.966, 4.99], [9.848, 5.886, 1.349], [3.832, 8.483, 6.278], [9.661, 11.712, 9.801], [3.114, 12.507, 3.728], [14.46, 5.259, 8.963]], "In": [[6.655, 5.141, 14.904], [11.56, 8.773, 14.565], [0.268, 0.032, 8.479], [12.414, 2.928, 10.927], [7.135, 14.806, 8.289], [5.965, 0.841, 2.744], [3.546, 6.349, 9.336], [11.976, 0.498, 2.148], [14.537, 11.26, 14.951], [1.934, 6.796, 3.615], [6.877, 10.231, 7.871], [7.145, 9.472, 0.015], [10.049, 8.761, 7.022]], "Te": [[10.061, 2.483, 12.265], [9.425, 1.574, 7.707], [12.603, 3.524, 8.169], [12.45, 2.009, 14.743], [6.818, 0.752, 0.031], [0.722, 12.07, 11.268], [11.73, 2.544, 4.129], [3.348, 10.182, 12.061], [1.424, 0.812, 5.955], [8.615, 12.555, 7.505], [13.454, 0.35, 10.735], [3.875, 3.932, 5.287], [5.023, 0.015, 6.464], [8.171, 6.415, 12.765], [4.529, 12.807, 12.88], [3.99, 6.676, 14.929], [8.063, 4.879, 4.888], [2.019, 12.509, 0.202], [8.158, 0.583, 4.441], [5.101, 2.783, 14.474], [1.41, 0.359, 14.022], [9.5, 10.55, 13.784], [12.41, 10.436, 1.737], [14.981, 4.8, 4.766], [4.507, 8.016, 3.844], [14.003, 7.746, 8.36], [9.004, 3.43, 1.071], [7.782, 9.085, 5.327], [9.692, 13.916, 1.848], [12.68, 12.964, 13.584], [5.689, 8.613, 12.747], [5.733, 3.808, 3.292], [0.116, 7.188, 14.874], [0.46, 8.76, 2.107], [10.709, 6.122, 13.87], [6.125, 12.52, 10.547], [6.019, 11.631, 1.436], [2.49, 4.866, 1.555], [13.941, 5.284, 11.634], [4.79, 4.571, 11.208], [7.601, 7.231, 1.773], [14.532, 3.562, 0.909], [1.893, 7.715, 11.135], [3.344, 14.853, 2.625], [12.326, 10.226, 6.042], [10.906, 12.222, 4.532], [6.381, 1.463, 10.393], [4.201, 10.976, 7.37], [1.303, 7.956, 6.286], [8.564, 13.329, 11.545], [14.018, 9.059, 13.091], [1.78, 4.294, 8.337], [5.321, 12.344, 5.206], [10.812, 6.217, 6.108], [1.239, 3.744, 12.757], [3.461, 10.52, 1.814], [11.861, 7.163, 10.276], [5.576, 7.183, 7.709], [2.853, 0.585, 9.877], [5.207, 2.832, 7.605], [0.39, 2.243, 3.617], [0.981, 11.646, 5.009], [8.301, 5.056, 9.269], [11.864, 6.799, 2.633], [9.508, 10.147, 3.325], [8.81, 9.144, 9.625], [0.782, 12.12, 8.401], [12.742, 14.283, 6.661], [14.427, 14.269, 2.42], [12.185, 11.53, 10.219]]}}, "structure_relaxed_by_dft": {"cubic_cell_side_angstrom": 15.093, "positions_angstrom": {"Ga": [[2.241, 14.055, 11.919], [2.633, 3.049, 10.623], [9.178, 2.939, 3.616], [3.055, 5.821, 12.653], [8.812, 2.44, 10.064], [10.866, 5.473, 8.545], [11.131, 12.328, 0.488], [13.956, 0.242, 13.36], [7.782, 3.502, 7.133], [13.128, 4.701, 2.863], [13.056, 12.056, 7.869], [14.904, 14.018, 4.985], [9.805, 5.968, 1.259], [3.861, 8.619, 6.378], [9.648, 11.653, 9.893], [3.245, 12.543, 3.678], [14.563, 5.34, 8.998]], "In": [[6.675, 5.084, 14.958], [11.864, 8.734, 0.078], [0.245, 0.02, 8.477], [12.494, 2.958, 10.876], [7.292, 14.817, 8.131], [5.997, 0.947, 2.725], [3.583, 6.297, 9.331], [11.921, 0.596, 2.189], [14.653, 11.322, 14.794], [1.956, 6.838, 3.681], [6.534, 10.293, 8.781], [7.267, 9.537, 15.086], [9.855, 8.86, 7.094]], "Te": [[10.151, 2.483, 12.237], [9.525, 1.549, 7.626], [12.706, 3.601, 8.12], [12.489, 2.036, 14.769], [6.868, 0.773, 0.014], [0.622, 12.092, 11.221], [11.748, 2.739, 4.112], [3.339, 10.107, 12.17], [1.423, 0.833, 5.984], [8.474, 12.313, 7.621], [13.455, 0.332, 10.691], [3.918, 4.009, 5.415], [5.109, 15.009, 6.379], [8.169, 6.3, 12.777], [4.319, 12.768, 13.078], [4.171, 6.791, 14.835], [8.034, 4.987, 4.937], [2.058, 12.581, 0.235], [8.207, 0.703, 4.428], [5.054, 2.756, 14.606], [1.355, 0.322, 13.986], [9.824, 10.432, 14.118], [12.863, 10.904, 1.89], [15.016, 4.961, 4.695], [4.526, 8.02, 3.955], [14.126, 7.837, 8.426], [9.02, 3.481, 1.073], [7.686, 9.198, 5.343], [9.706, 14.01, 1.821], [12.694, 13.047, 13.549], [5.82, 8.671, 12.726], [5.675, 3.899, 3.322], [0.435, 7.068, 15.074], [0.587, 8.823, 2.129], [10.709, 6.226, 13.886], [5.983, 12.593, 10.61], [6.109, 11.712, 1.339], [2.473, 5.085, 1.381], [14.012, 5.29, 11.66], [4.853, 4.48, 11.175], [7.567, 7.288, 1.747], [14.557, 3.518, 0.946], [1.95, 7.683, 11.144], [3.401, 14.911, 2.603], [12.205, 10.255, 6.074], [10.74, 12.194, 4.552], [6.507, 1.278, 10.35], [4.141, 11.14, 7.295], [1.356, 7.951, 6.469], [8.435, 13.001, 11.789], [14.049, 8.951, 13.331], [1.798, 4.266, 8.362], [5.472, 12.341, 5.191], [10.711, 6.334, 6.095], [1.29, 3.787, 12.775], [3.575, 10.541, 1.763], [11.916, 7.124, 10.333], [5.654, 7.45, 7.913], [2.867, 0.512, 9.884], [5.276, 2.733, 7.633], [0.224, 2.203, 3.623], [1.041, 11.718, 4.893], [8.365, 4.976, 9.262], [11.855, 6.975, 2.558], [9.422, 10.063, 3.377], [8.914, 9.047, 9.827], [0.68, 12.166, 8.39], [12.79, 14.348, 6.57], [14.503, 14.579, 2.427], [12.18, 11.568, 10.205]]}}, "run_times": ["melt and quench on a learned NEP in LAMMPS, and an anneal on PET-MAD-S 1.6, 6 runs (100 atoms): 889 to 1,041 s each on 4 vCPUs (AMD EPYC).", "r²SCAN+rVV10 relaxation in VASP, 6 runs (100 atoms): 499 to 2,018 s each on 16 vCPUs (AMD EPYC, Intel Xeon).", "r²SCAN response to a field in VASP, 2 runs (100 atoms): 1,832 to 3,787 s each on 16 vCPUs (AMD EPYC, Intel Xeon).", "r²SCAN+rVV10 force constants in VASP, 2 runs (100 atoms): 679 to 858 s each on 16 vCPUs (AMD EPYC).", "r²SCAN+rVV10 elastic constants in VASP, 6 runs (100 atoms): 891 to 2,011 s each on 16 vCPUs (AMD EPYC, Intel Xeon).", "HSE06 levels in VASP, 4 runs (100 atoms): 187 to 276 s each on 16 vCPUs (AMD EPYC).", "r²SCAN optical spectrum in VASP, 4 runs (100 atoms): 668 to 1,069 s each on 16 vCPUs (AMD EPYC, Intel Xeon).", "r²SCAN response to a field in VASP, with no result, 2 runs: 151 to 9,071 s each on 16 vCPUs (AMD EPYC)."]}